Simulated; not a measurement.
{"formula": "AgBiSe2", "space_group": "R-3m", "property": "spin–orbit splittings at the band edges", "method": {"name": "r²SCAN with spin–orbit coupling", "program": "dft", "known_error": "In our tests on 11 semiconductors with no atom heavier than tellurium, r²SCAN's split-off energies were typically 5% under the measured ones (in Carrier and Wei, arXiv:cond-mat/0403409), while its gaps are usually too narrow, and its spin splittings have had only one test against measurement (Sakano et al., arXiv:1205.3005)."}, "notes": ["The bands, and so the gap, were made self-consistent with spin–orbit coupling, with no atom moved.", "The crystal has an inversion, which with time reversal keeps every level twofold, so no band's spins are split.", "Coordinates of k are in the reciprocal axes of the conventional cell.", "The remaining notes are on the crystal's structure and ground state.", "A crystal with this formula and space group has been made, but this one began from another, predicted structure, and needn't have the same arrangement of atoms.", "r²SCAN+rVV10 puts Cu's and Ag's filled d levels too high, so such a compound's gap is typically 0.6 to 1.1 eV too narrow, and can close.", "With spin–orbit coupling a gap in r²SCAN+rVV10 is usually too narrow, so it needn't be nearer the real one than the gap without."], "caution": "The crystal's structure or ground state is in some doubt; see the notes after the results.", "structure": {"cell": {"a": 4.247, "c": 24.24}, "sites": [["Ag", "3a", 0, 0, 0], ["Bi", "3b", 0, 0, 0.5], ["Se", "6c", 0, 0, 0.1009]], "relaxed_in": "r²SCAN+rVV10", "starting_structure": "a calculated one from the Alexandria database"}, "values": {"r²SCAN_gap_without_the_coupling_eV": 1.39, "r²SCAN_gap_with_the_coupling_eV": 0.84, "valence_top_at": "near k = (0.15, 0.15, 1.5)", "conduction_bottom_at": "Γ", "valence_spin_splitting_meV": 0, "valence_spin_splitting_coefficient_α_eV_Å": 0, "conduction_spin_splitting_meV": 0, "conduction_spin_splitting_coefficient_α_eV_Å": 0}, "measured": ["Measured on AgBiSe2 (P-3m1): band gap 0.6 eV (at an unstated temperature)."], "ground_state": {"method": "r²SCAN+rVV10", "program": "dft", "energy_above_hull_meV_per_atom": 150, "magnetic_order": "none"}, "notes_on_the_results": {"notes": ["Without the coupling, neither edge is a threefold level that lies clear of the other bands, so no split-off energy is given.", "The remaining notes are on the crystal's structure and ground state.", "The crystal lies 150 meV per atom above another structure of this formula, one from the Materials Project in space group R-3m too but with its atoms arranged differently."]}, "run_times": {"this_property": ["r²SCAN single point, 2 runs (4 atoms): 5 s (81 k-points) and 9 s (392 k-points) on 4 vCPUs (Intel Xeon).", "r²SCAN single point with band energies, 3 runs (4 atoms, 81 k-points): from 6 s (bands at 22 k-points) to 8 s (bands at 35 k-points) on 4 vCPUs (Intel Xeon), summing to 22 s.", "r²SCAN+SOC single point with band energies (4 atoms, 81 k-points, with a search for the band edges over many further k-points): 7 s on 16 vCPUs (Intel Xeon).", "Together these used 4.3 vCPU-minutes."]}}